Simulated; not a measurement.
{"formula": "TlMnScS3", "space_group": "Cmcm", "property": "altermagnetism and spin splitting", "method": {"name": "r²SCAN", "program": "dft", "known_error": "Its classing of a given order agreed with a second analysis for all 137 antiferromagnets in our tests, so it is as sure as the calculated order and structure."}, "notes": ["In the calculated order, spins are opposed in all of the Mn–Mn pairs at 3.81 Å and in none at 5.28 Å. The real crystal's pattern can be another.", "The values leave out spin–orbit coupling.", "The remaining notes are on the crystal's structure and ground state.", "r²SCAN can choose the wrong magnetic order, or give one to a crystal that really has none."], "caution": "The crystal's structure or ground state is in some doubt; see the notes after the results.", "values": {"is_altermagnet": false, "largest_spin_moment_within_a_sphere_μB": 3.9}, "structure": {"cell": {"a": 3.812, "b": 14.134, "c": 10.205}, "sites": [["Tl", "4c", 0, 0.2634, 0.25], ["Mn", "4c", 0, 0.5486, 0.25], ["Sc", "4a", 0, 0, 0], ["S", "4c", 0, 0.9475, 0.25], ["S", "8f", 0, 0.3783, 0.5459]], "relaxed_in": "r²SCAN", "starting_structure": "a calculated one from the Alexandria database"}, "ground_state": {"method": "r²SCAN", "program": "dft", "energy_above_hull_meV_per_atom": 43, "magnetic_order": "antiferromagnetic"}, "notes_on_the_results": {"notes": ["It isn't an altermagnet, since a translation takes one spin's atoms to the other's, which makes the two spins' bands the same at every k-point. None of the orders that were searched is one.", "The remaining notes are on the crystal's structure and ground state.", "Without a U, the gap in r²SCAN of a compound with moments on an open d shell can be several times too narrow."]}}